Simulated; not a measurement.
{"formula": "CuSn", "space_group": "Cmcm", "property": "optical response and colour of a metal", "method": {"name": "r²SCAN", "program": "dft", "known_error": "In our tests on 21 metals, its reflectance near 633 nm missed the measured one by 4 percentage points in the median, but by 19 to 28 in copper, TiN and AuAl₂, and in an earlier test by 38 in VN."}, "notes": ["The spectrum is that of independent particles, without local fields or spin–orbit coupling. The free electrons' damping isn't calculated, but taken as 0.1 eV. The transitions between bands are smeared by 0.1 eV, and their lifetimes, which would smooth peaks and dips, are left out.", "A reflectance is a flat surface's at normal incidence, and the colour is that of its mirror reflection in daylight. They and ε are means over polarisations. The film is free-standing and has that mean ε, and the sunlight is AM1.5G. The sphere is far smaller than the wavelength, and a value for a range is a mean over photon energy.", "r²SCAN puts the filled d bands of Cu too high, so any transitions from them begin too low, in a true metal by some tenths of an eV.", "The lowest plasmon is taken as the first energy at which ε₁ rises through zero with an ε₂ under 2, or under 5 if that zero is sharp. The strongest peak of energy loss can lie far higher. Over 8 eV ε₁ often grazes zero, so the plasmon can be many eV wide, and another zero could have counted. Its energy hasn't been tested against measurement.", "The remaining notes are on the crystal's structure and ground state.", "r²SCAN puts grey tin, the reference for Sn, about 0.1 eV per atom too far below white tin, the metal (against the real difference in Mehl et al., arXiv:2010.07168). So a metal's formation energy can be about 0.1 eV too high for each Sn atom, as our fit to measured intermetallics also finds, with a wide scatter. That changes its energy above the hull only where elemental Sn is a competing phase."], "caution": "The crystal's structure or ground state is in some doubt; see the notes after the results.", "structure": {"cell": {"a": 3.834, "b": 9.292, "c": 4.09}, "sites": [["Cu", "4c", 0, 0.0763, 0.25], ["Sn", "4c", 0, 0.3626, 0.25]], "relaxed_in": "r²SCAN", "starting_structure": "a calculated one from the Alexandria database"}, "values": {"unscreened_plasma_energy_of_free_electrons_eV": 8.39, "least_unscreened_plasma_energy_over_polarisations_eV": 7.63, "polarisation_of_plasmon_and_onset": "along a", "lowest_plasmon_eV": 14.2, "interband_onset_eV": null, "reflectance_percent": {"450 nm": 70, "550 nm": 72, "633 nm": 75, "650 nm": 75}, "permittivity_at_633_nm": {"ε1": -19, "ε2": 22}, "interband_ε2": {"0.5 eV": 54, "0.75 eV": 47, "1 eV": 48, "1.25 eV": 31, "1.5 eV": 28, "2 eV": 21, "3 eV": 12, "5 eV": 5.4}, "plasmonic_quality_−ε1/ε2_at_633_nm": 0.86, "colour_CIELAB": {"L*": 88, "a*": 0, "b*": 2, "C*": 2}, "sunlight_absorbed_by_an_opaque_piece_percent": 22, "daylight_through_a_10_nm_film_percent": 17, "width_of_hyperbolic_range_eV": 0.0, "absorption_of_a_small_sphere_in_water_um2_per_um3": {"400 to 700 nm": 11, "700 to 1350 nm": 2.3}, "mean_interband_ε2_from_800_to_2500_nm": 41}, "ground_state": {"method": "r²SCAN", "program": "dft", "energy_above_hull_meV_per_atom": 97, "magnetic_order": "none"}, "notes_on_the_results": {"notes": ["The free electrons' plasma energy is 8.39 eV (9.1 along a, 7.6 along b and 8.4 along c). The plasmon is given for light polarised along a, where the crystal conducts best. With the transitions between bands, the lowest plasmon lies at 14.20 eV, where that polarisation's ε₁ rises through zero and ε₂, with the free electrons' part, is 0.50.", "For light polarised along a, the ε₂ of the transitions between bands is already over 1 at 0.3 eV, the lowest energy that is looked at, so no onset is given. A clear window, in which it stays under 1 just above the plasmon, is looked for only where the plasmon lies under 5 eV.", "At 633 nm, depending on the polarisation, it reflects 78% along a, 75% along b and 72% along c, a contrast of 6 points.", "The absorption of a small sphere of it in water has no strong, clear peak between 0.5 and 5 eV, but rises to 80 μm² per μm³ by 5 eV. The sphere's plasmon needs ε₁ near −3.5 and a small ε₂.", "The remaining notes are on the crystal's structure and ground state.", "Another structure of this formula, one from the Materials Project in space group P6_3/mmc, lies 85 meV per atom below the crystal."]}, "run_times": {"this_property": ["r²SCAN single point with independent-particle optics (4 atoms, 864 k-points, 432-point k-mesh for the optics, 56 bands, k·p interpolation between the k-points): 58 s on 4 vCPUs (Intel Xeon)."]}}